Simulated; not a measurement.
{"formula": "LaNiSiH", "space_group": "P4/nmm", "property": "electric field gradients and quadrupole couplings", "method": {"name": "r²SCAN", "program": "our DFT code", "known_error": "In our tests on 74 crystals, 83 quadrupole couplings of various elements lay typically 10% from the measured ones, and within 25% four times in five, though small ones can be far off."}, "notes": ["The gradients are for atoms at rest. Vzz is the tensor's principal value of largest size. A coupling is the size of eQVzz/h, for the isotope's tabulated quadrupole moment Q (Stone, IAEA, INDC(NDS)-0833, 2021).", "The gradient at Ni is less sure than the known error says. In our repeats of gradients over 0.3 × 10²¹ V/m² that passed our other checks, our DFT code's and VASP's sizes differed by over a quarter at 17 of 48 sites of Ni and 12 of 44 of Ir, against 4% of all others.", "Our tests had no ²H."], "caution": "Some of these results are doubtful; see the notes after them.", "values": {"sites": {"La": {"Vzz_1e21_V_per_m2": -0.53, "asymmetry": 0.0, "Vzz_axis": "along c", "isotope": "139La", "quadrupole_coupling_size_MHz": 2.64, "highest_NQR_line_MHz": 0.566}, "Ni": {"Vzz_1e21_V_per_m2": -0.46, "asymmetry": 0.0, "isotope": "61Ni", "quadrupole_coupling_size_MHz": 1.81, "highest_NQR_line_MHz": 0.906}, "Si": {"Vzz_1e21_V_per_m2": 2.06, "asymmetry": 0.0}, "H": {"Vzz_1e21_V_per_m2": -0.02}}}, "structure": {"origin_choice": 2, "cell": {"a": 4.021, "c": 7.969}, "sites": [["La", "2c", 0.25, 0.25, 0.3224], ["Ni", "2a", 0.75, 0.25, 0], ["Si", "2c", 0.25, 0.25, 0.8624], ["H", "2b", 0.75, 0.25, 0.5]], "relaxed_in": "r²SCAN", "starting_structure": "a calculated one, made by putting other elements into a structure from the Materials Project or the Crystallography Open Database and relaxing it with the learned potential PET-OMat"}, "ground_state": {"method": "r²SCAN", "program": "our DFT code", "energy_above_hull_meV_per_atom": 0, "magnetic_order": "none"}, "notes_on_the_results": {"notes": ["At Ni, Si and H, a coarser mesh of k-points may change the gradient by up to a quarter, or by 0.04 × 10²¹ V/m² where it is small.", "At H the asymmetry comes out as 0.00, and 2H's coupling and highest NQR line as 0.0014 and 0.001 MHz. Only Vzz is given as a value, and it shows only that the gradient is near zero, since in a metal so small a one may be mostly the k-mesh's noise."]}, "run_times": {"this_property": ["Our DFT code, r²SCAN single point with electric field gradients (8 atoms, 3,072 k-points): 14 s on 16 vCPUs (Intel Xeon).", "Our DFT code, r²SCAN single point with electric field gradients (8 atoms, 1,440 k-points): 33 s on 4 vCPUs (Intel Xeon).", "Together these used 5.9 vCPU-minutes."]}}